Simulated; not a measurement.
{"property": "capture of carriers at a defect's level", "host": "monoclinic HfO₂", "formula": "HfO2", "space_group": "P2_1/c", "defect": "Al on a site of Hf next to a vacancy of O", "symbol": "Al_Hf–v_O", "level": "(+2/+1)", "lies_on": "site 2 of O's 2 kinds (3 Hf at a mean 2.08 Å in the crystal)", "series": ["Capture at the levels of Al_Hf–v_O in monoclinic HfO₂", "Capture at the (+2/+1) level of Al_Hf in monoclinic HfO₂, alone and with a neighbouring defect", "Capture at the (+2/+1) level of v_O in monoclinic HfO₂, alone and with a neighbouring defect"], "method": "Every value is calculated by DFT, and not measured, in our plane-wave PAW DFT code. Each is under its method's name: the screened hybrid HSE06; DD-r²SCAN, which is r²SCAN with a share of 1/ε∞ = 0.22 of unscreened exact exchange; the middle-range hybrid HISS; or plain r²SCAN, whose gap is too narrow. The cell has 144 sites, on r²SCAN's lattice, with one mean-value k-point and smooth cutoffs centred on 510 eV (HSE06 and HISS) and 540 eV (DD-r²SCAN and r²SCAN). Each charge's start came from a search of many sites, shapes and spins in r²SCAN and HSE06, on an earlier build. HSE06 relaxed those starts. To find two states that a downhill path joins, one charge's structure is then given the other charge and relaxed. Each method relaxed both states at those spins, and followed each along the line through the minima, with closed shells kept unpolarised. Lower electronic states were searched for at both minima's structures, and not at the other points. The points take a looser SCF tolerance than the default, which moved a test's energy by under 0.2 meV. Where the carrier leaves its orbital on the defect, the difference of the two curves is extended as a straight line. Levels have Kumagai and Oba's correction (Phys. Rev. B 89, 195205), and count from that method's own band edges. The ions beyond the cell are added, as a second vibration that a point charge displaces, to the relaxation energies, Huang–Rhys factors, light, barriers and cross-sections. Cross-sections follow Alkauskas, Yan and Van de Walle (Phys. Rev. B 90, 075202), on each method's anharmonic curves. All take HSE06's electron–phonon coupling with the bands within 26 meV of the edge, uncorrected for the cell's charge, and a point charge's Sommerfeld factor at HSE06's harmonic mean mass. That analysis is by our own code. There is no spin–orbit coupling, dispersion term, vibrational entropy or narrowing of the gap by vibrations.", "lab_check": {"result": "This kind missed most of the marks that were set before it was compared with measurements. Only its levels passed. The figures are HSE06's, mostly for Si, Ge and GaN, and no gate oxide or silicon nitride was checked.", "levels": "Passed in HSE06 and DD-r²SCAN, and missed in the other two. 55 of 57 were found, and missed by 0.13 eV on average (10% of the gap), and by up to 0.67. DD-r²SCAN's missed by 0.13, HISS's by 0.18 and r²SCAN's by 0.28. Differences within a host missed by 0.14 eV, which is 90% of their mean size, though those over 0.2 eV had the right sign in 93% of pairs. The only three in oxides (Ga₂O₃ and ZnO) were all about 0.4 eV too shallow (34 to 71% of their depth). HSE06's gaps of GaN and AlN are 8% too narrow, and the other hybrids' 5 to 16% too wide. Oxides' gaps may be further off.", "relaxation_energies": "Missed. 20 were too large by 0.17 eV on average (53% of the measured mean), as an offset and not a factor, and the other hybrids' were larger still. In GaN about 0.07 eV of that comes from how the measured ones are defined. Changes within a host were good to 28%, and those over 0.1 eV had the right sign in 96% of pairs. Ten phonon energies were 37% too low, largely as they leave out the ions beyond the cell.", "light": "Missed. All 16 energies were too low, by 0.45 eV on average (17%; DD-r²SCAN's missed by 12% and HISS's by 11%) and by up to 1.3 in ZnO, though changes over 0.2 eV within a host all had the right sign. Ten widths in GaN were within 11% on average, but their order was unreliable.", "cross_sections": "Missed badly. 30 of 44 got a value. The 16 that release under three times their relaxation energy were off by a median factor of 10, and by up to 10⁵. The other 14 were off by a median factor of about 6,000, and by up to 10¹⁰ or more, nearly all too low, as were all 7 at attractive centres.", "barriers": "Missed. The cross-sections' own had a value for only 11, which missed by 0.02 eV on average, or as much as their size. Of the 16 classical barriers on the curves, 8 were under 0.1 eV, and the rest were 0.12 to 2.3 eV. So a high barrier or a small cross-section here doesn't show that the real capture is slow."}, "known_error": "A random sample, of 69 levels of 25 defects, was repeated in HSE06 in a cell about twice as large, at one k-point. In gaps over 2 eV the levels moved by 0.3% of the gap on average, the relaxation energies by 1.5% of their mean and the barriers by 5% of theirs. In narrower gaps those were 1.3%, 7% and 27%, the last mostly in a few cases. Cross-sections typically moved under twofold, but at worst by over 10⁵ (in Ge). By the later, fuller set of those repeats, about one in nine distances between the minima, and one in seven Huang–Rhys factors, moved by 10% or more. Searching 26 crossings in all coordinates changed their barriers by about 20% of their mean, and lowered 5 by over 0.1 eV. In a small cell, VASP's HSE06 repeated 172 sums of the two relaxation energies to 0.3% of their mean in the wider gaps, and to 0.5% in the narrower. In one more it ended in another electronic state, and was 55% higher. A barrier that rests on an extended curve is rough. Searching 61 defects again, with three times the random moves, found a lower state at 7 of their 183 stable charges (4%).", "definitions": "Q is the mass-weighted distance along the straight line from the higher charge's minimum (x = 0) to the lower's (x = 1). A charge's relaxation energy is its energy at the other's structure above its own minimum. Its phonon energy is from the cell's curvature along Q about that minimum, and its Huang–Rhys factor counts the phonons in its relaxation. A barrier on the curves is the least classical energy at which the two states meet, with the carrier at its band's edge. Tunnelling or a crossing off the line can make a real activation energy far lower, and a repulsive centre's field adds to it. Marcus's is (released − λ)²/4λ, for the mean relaxation energy λ, where the two are within twofold. A capture is inverted if it releases more than the final charge's relaxation energy. Light's energies are vertical ones, between the level and that band's edge. They're given where they lie in the gap and both charges keep the carrier on the defect, and don't show that it glows. A width is at half height, for a Gaussian. It takes one vibration along the line for all those in the cell, and so is narrower than they would give wherever soft and stiff ones both take part. A cross-section is for direct capture by many phonons alone, into one final structure, and is the coefficient over √(3kT/m), with the density-of-states mass. It leaves out capture through excited or hydrogen-like states, other vibrations, Auger capture and light, so a real one can be far larger. The carrier is taken to be in its band, though many oxides trap holes by themselves. A host's atom between the sites, with an empty site beside it, has sometimes just swung aside by about 1 Å, with its bonds whole. A small v is a vacancy.", "notes_with_values_in_HSE06_unless_they_name_another_method": ["In this host HSE06 traps a hole with no defect, about 0.11 eV from its band's edge. So a defect binds one only by as much as its level is deeper than that.", "Some of these results are doubtful; see the notes after them."], "band_gap_eV": {"HSE06": 5.72, "DD-r²SCAN": 6.58, "HISS": 6.58, "r²SCAN": 4.59}, "level_above_valence_band_eV": {"HSE06": 0.59, "DD-r²SCAN": 1.09, "HISS": 1.12, "r²SCAN": -0.08}, "distance_between_the_minima_u½Å": {"HSE06": 5.08, "DD-r²SCAN": 5.19, "HISS": 5.15, "r²SCAN": 4.27}, "longest_move_of_an_atom_Å": {"HSE06": 0.5, "DD-r²SCAN": 0.51, "HISS": 0.5, "r²SCAN": 0.4}, "part_of_each_relaxation_energy_from_ions_beyond_the_cell_eV": 0.28, "states": [{"charge": 2, "net_spin_μB": 1, "structure_in_HSE06": "One Al lies 0.37 Å from a 7-fold site of Hf, with 5 O at 1.85 to 1.91 Å. A 3-fold site of O is empty, 2.43 Å from the Al. Of the host's other atoms, these have drawn apart: Hf–O from 2.04 to 2.95 Å.", "relaxation_is_a_rough_one_from_an_extended_curve_in": "HSE06, DD-r²SCAN, HISS and r²SCAN", "relaxation_energy_eV": {"HSE06": 1.24, "DD-r²SCAN": 1.49, "HISS": 1.68, "r²SCAN": 0.83}, "phonon_energy_meV": {"HSE06": 20, "DD-r²SCAN": 21, "HISS": 22, "r²SCAN": 19}, "Huang_Rhys_factor": {"HSE06": 51.0, "DD-r²SCAN": 61.0, "HISS": 67.0, "r²SCAN": 32.0}}, {"charge": 1, "net_spin_μB": 0, "structure_in_HSE06": "One Al lies on a 7-fold site of Hf, with 5 O at 1.84 to 2.14 Å. A 3-fold site of O is empty, 2.33 Å from the Al.", "relaxation_energy_eV": {"HSE06": 1.65, "DD-r²SCAN": 1.71, "HISS": 1.77, "r²SCAN": 1.42}, "phonon_energy_meV": {"HSE06": 30, "DD-r²SCAN": 30, "HISS": 30, "r²SCAN": 30}, "Huang_Rhys_factor": {"HSE06": 49.0, "DD-r²SCAN": 52.0, "HISS": 54.0, "r²SCAN": 42.0}}], "electron_capture": {"reaction": "Al_Hf–v_O(+2) + e⁻ → Al_Hf–v_O(+1)", "centre": "attractive", "energy_released_eV": {"HSE06": 5.13, "DD-r²SCAN": 5.49, "HISS": 5.46, "r²SCAN": 4.67}, "barrier_on_the_curves_eV": {"HSE06": "over 2.5", "DD-r²SCAN": "over 2.5", "HISS": "over 2.5", "r²SCAN": "over 2.5"}, "Marcus's_barrier_eV": {"HSE06": 2.35, "DD-r²SCAN": 2.37, "HISS": 2.03, "r²SCAN": "over 2.5"}, "emitted_light_eV": {"HSE06": 3.48, "DD-r²SCAN": 3.78, "HISS": 3.69, "r²SCAN": 3.24}, "its_width_at_0_K_eV": {"HSE06": 0.5, "DD-r²SCAN": 0.5, "HISS": 0.51, "r²SCAN": 0.51}, "doubts_on_the_cross_section": "In HSE06 the capture releases over three times its relaxation energy, where one vibration gives far too little, and other routes usually take over. An attractive centre often captures much faster through its hydrogen-like states.", "direct_multiphonon_cross_section_at_300_K_cm²": {"HSE06": "under 1e-24", "DD-r²SCAN": "under 1e-24", "HISS": "under 1e-24", "r²SCAN": "under 1e-24"}, "in_HSE06": {"coupling_eV_per_u½Å": 0.03, "coupling_taken_at": "Al_Hf–v_O(+2)", "Sommerfeld_factor_at_300_K": 21.0}}, "hole_capture": {"reaction": "Al_Hf–v_O(+1) + h⁺ → Al_Hf–v_O(+2)", "centre": "repulsive", "energy_released_eV": {"HSE06": 0.59, "DD-r²SCAN": 1.09, "HISS": 1.12, "r²SCAN": -0.08}, "barrier_rests_on_an_extended_curve_in": "DD-r²SCAN, HISS and r²SCAN", "barrier_on_the_curves_eV": {"DD-r²SCAN": 0.04, "HISS": 0.06}, "Marcus's_barrier_eV": {"HSE06": 0.13, "DD-r²SCAN": 0.04, "HISS": 0.05, "r²SCAN": 0.32}, "absorbed_light_that_frees_the_carrier_eV": {"HSE06": 2.23, "DD-r²SCAN": 2.8, "HISS": 2.88, "r²SCAN": 1.34}, "direct_multiphonon_cross_section_at_300_K_cm²": {"HSE06": 6e-19, "DD-r²SCAN": 2.2e-17, "HISS": 7.8e-18, "r²SCAN": 3.8e-22}, "its_range_among_the_hybrids_in_decades": 1.6, "in_HSE06": {"coupling_eV_per_u½Å": 0.024, "coupling_taken_at": "Al_Hf–v_O(+2)", "Sommerfeld_factor_at_300_K": 0.0014, "coefficient_at_300_K_cm³_per_s": 3.9e-12, "cross_section_cm²": {"150 K": 6e-21, "450 K": 4.8e-18}, "its_activation_energy_near_300_K_eV": 0.15}}, "agreement_between_methods": {"the_level_lies": {"in the gap's lower half": "HSE06, DD-r²SCAN and HISS", "outside the gap": "r²SCAN"}, "the_lower_barrier_on_the_curves_is": {"the hole's": "HSE06, DD-r²SCAN, HISS and r²SCAN"}, "the_electron's_capture_is": {"inverted": "HSE06, DD-r²SCAN, HISS and r²SCAN"}, "the_hole's_capture_is": {"not inverted": "HSE06, DD-r²SCAN, HISS and r²SCAN"}, "range_of_λ_among_the_hybrids_as_percent_of_its_mean": 18}, "atoms_in_HSE06": {"orbital_that_takes_the_carrier": "By Löwdin's projections at x = 0.4 and one k-point, which can make like atoms differ, it has 68% on O2 (mostly p), 11% on O1 (mostly p) and 6% on O8 (mostly p), and 2% on the half of the atoms that is furthest from the defect.", "bonds_and_near_distances_that_change_most_Å_from_+2_to_+1": ["Hf4–O2 2.953 → 2.199", "Hf1–Al1 3.829 → 3.522", "O11–Hf4 2.051 → 2.282", "O5–Al1 1.913 → 2.137", "Hf3–O3 2.357 → 2.555", "Hf5–O10 2.249 → 2.179", "O11–Hf6 2.312 → 2.255", "Hf2–Al1 3.659 → 3.715", "Hf1–Hf2 4.202 → 4.181"], "shortest_distances_between_a_vacancy's_neighbours_Å": ["Hf–Al 3.83 → 3.52 (3.31 in the perfect crystal)", "Hf–Al 3.66 → 3.72 (3.41 in the perfect crystal)", "Hf–Hf 4.20 → 4.18 (3.91 in the perfect crystal)"], "columns": "atom | place at x = 0, in Å from the defect's middle | move to x = 1, in Å | moments at x = 0 and 1, in μB | Bader charges likewise", "nearest_atoms": ["Al1 | -0.46 -0.25 -1.10 | 0.26 -0.14 0.04 | 0.01 0.00 | 2.59 2.58", "O1 | 0.85 1.00 -1.49 | 0.03 0.03 -0.03 | 0.11 0.00 | -1.42 -1.48", "O2 | 0.98 -0.99 -0.19 | 0.30 -0.35 -0.20 | 0.76 0.00 | -0.94 -1.48", "O3 | -1.48 0.65 0.20 | 0.22 -0.12 0.06 | 0.00 0.00 | -1.53 -1.53", "O4 | -0.94 -1.74 -2.15 | 0.04 -0.03 0.00 | 0.00 0.00 | -1.50 -1.51", "O5 | -1.45 0.68 -2.44 | 0.02 -0.01 0.00 | 0.00 0.00 | -1.49 -1.45", "Hf1 | 2.33 -0.86 1.46 | -0.03 -0.05 -0.08 | 0.00 0.00 | 2.74 2.73", "Hf2 | -0.83 1.89 1.85 | 0.03 -0.03 -0.01 | 0.00 0.00 | 2.75 2.74", "O6 | 0.13 0.90 3.44 | 0.00 0.00 0.03 | 0.00 0.00 | -1.38 -1.38", "O7 | -1.44 -2.04 0.44 | -0.01 -0.05 0.01 | 0.02 0.00 | -1.37 -1.38", "O8 | 0.97 -2.22 2.06 | -0.02 0.00 0.08 | 0.05 0.00 | -1.34 -1.37", "O9 | 1.01 2.73 1.99 | 0.01 -0.01 -0.01 | 0.00 0.00 | -1.37 -1.37", "Hf3 | -2.49 2.21 -1.25 | 0.03 -0.03 -0.03 | 0.00 0.00 | 2.78 2.77", "O10 | 3.60 -1.98 0.34 | 0.11 0.02 0.06 | 0.00 0.00 | -1.40 -1.38", "Hf4 | 2.70 -3.11 -1.31 | -0.16 0.18 0.09 | 0.00 0.00 | 2.76 2.78", "Hf5 | 4.42 -3.47 1.81 | 0.00 0.01 0.01 | 0.00 0.00 | 2.77 2.77", "O11 | 3.68 -4.51 -2.44 | -0.01 0.01 0.01 | 0.00 0.00 | -1.39 -1.41", "Hf6 | 4.86 -5.62 -0.80 | -0.05 0.05 -0.01 | 0.00 0.00 | 2.78 2.78"]}, "curves_in_HSE06": {"columns": "x | Q in u½Å | the cell's energy in eV above its own minimum, of Al_Hf–v_O(+2) | of Al_Hf–v_O(+1). Brackets mark a point that the curve leaves out, as one charge's electrons are changing their state there or before it, and a dash one that wasn't obtained.", "points": ["-1.22 | -6.20 | 2.629 | 6.232", "-0.93 | -4.74 | 1.428 | 4.622", "-0.65 | -3.28 | 0.630 | 3.334", "-0.35 | -1.76 | 0.168 | 2.290", "0.00 | 0.00 | 0.000 | 1.362", "0.20 | 1.02 | 0.048 | 0.938", "0.40 | 2.03 | 0.181 | 0.582", "0.60 | 3.05 | 0.387 | 0.293", "0.80 | 4.06 | 0.638 | 0.085", "1.00 | 5.08 | (0.792) | 0.000", "1.27 | 6.43 | (1.032) | 0.246", "1.40 | 7.11 | (1.422) | 0.650", "1.55 | 7.85 | (2.223) | 1.468", "1.67 | 8.50 | (3.420) | 2.679"]}, "host_crystal": {"primitive_cell_Å": ["5.1136 0.0000 -0.0068", "0.0000 5.1816 0.0000", "-0.8647 0.0000 5.2237"], "supercell_matrix": [[-1, 2, -1], [1, 2, 1], [2, -1, -1]], "nearest_image_Å": 12.4, "means_over_directions_in_r²SCAN": {"optical_permittivity": 4.55, "static_permittivity": 17.6, "mean_longitudinal_optical_phonon_meV": 83}, "masses_of_one_band_and_valley_in_HSE06": {"electron": {"density_of_states": 1.6, "harmonic_mean": 1.3}, "hole": {"density_of_states": 3.1, "harmonic_mean": 2.7}}}, "notes_on_the_results": {"notes_with_values_in_HSE06_unless_they_name_another_method": ["This Al_Hf–v_O(+1) lies 0.04 eV above the lowest that was found at that charge. The level between the two charges' lowest states is at 0.55 eV from the valence band's edge.", "In r²SCAN the level lies outside the gap, so one of the two charges would give up its carrier to a band."]}, "run_times": ["HSE06 relaxation and search for lower electronic states in our DFT code, 3 runs (143 atoms): 29 to 35 s each on one H100.", "HSE06 in our DFT code: both charges' relaxations, the points of both curves, and the searches for lower electronic states (143 atoms): 272 s on one H100.", "HSE06 relaxation of the perfect supercell, and band edges in the primitive cell, in our DFT code (144 atoms): 19 s on one H200.", "HSE06 electron–phonon couplings with the band edges in our DFT code (143 atoms): 129 s on one H100.", "DD-r²SCAN in our DFT code: both charges' relaxations, the points of both curves, and the searches for lower electronic states (143 atoms): 314 s on one H100.", "DD-r²SCAN relaxation of the perfect supercell, and band edges in the primitive cell, in our DFT code (144 atoms): 17 s on one H200.", "HISS in our DFT code: both charges' relaxations, the points of both curves, and the searches for lower electronic states (143 atoms): 373 s on one H100.", "HISS relaxation of the perfect supercell, and band edges in the primitive cell, in our DFT code (144 atoms): 49 s on one H200.", "r²SCAN in our DFT code: both charges' relaxations, the points of both curves, and the searches for lower electronic states (143 atoms): 1,302 s on 32 vCPUs (AMD EPYC 9755).", "r²SCAN relaxation of the perfect supercell, and band edges in the primitive cell, in our DFT code (144 atoms): 20 s on 32 vCPUs (AMD EPYC)."]}